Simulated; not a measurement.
{"formula": "CsMg4Mn6O15", "space_group": "Im-3m", "property": "magnetic ground state among collinear orders", "method": {"name": "r²SCAN+U (U = 1.7 eV on Mn)", "program": "dft", "known_error": "On oxides and halides with a U in our tests, it told rightly whether a magnet has a net moment or is an antiferromagnet in 158 of 184, missed measured ordered moments by 0.3 μB on average, and gave an order to 10 of 11 that really have none. Its competing phases and elements may have used one too. Put on one zero, their energies agreed within 0.13 meV per atom in nine of ten, but about one magnetic run in fifty ended in another state."}, "notes": ["The moments are spins alone, and a site's is that within a sphere whose radius is about 0.4 of its atom's shortest bond.", "A label such as O1 counts that element's sites, in the structure's order.", "The polarisation is averaged over about 0.1 eV."], "caution": "Some of these results are doubtful; see the notes after them.", "values": {"magnetic_order": "ferromagnetic", "kind_of_order_is_decided_in_this_method": true, "net_moment_μB_per_formula_unit": 21.0, "magnetisation_T": 0.85, "site_moments_μB": {"Mn": 3.09, "O1": -0.04}, "spin_polarisation_at_fermi_level_percent": 100, "whole_band_gap_of_the_insulating_spin_eV": 4.23, "list_of_orders": [{"order": "parallel spins", "energy_meV_per_magnetic_atom": 0}, {"order": "spins opposed in 1/3 of the Mn–Mn pairs at 2.94 Å and none at 4.16 Å", "energy_meV_per_magnetic_atom": 22}, {"order": "spins opposed in 2/3 of the Mn–Mn pairs at 2.94 Å and none at 4.16 Å", "energy_meV_per_magnetic_atom": 40}, {"order": "spins opposed in all of the Mn–Mn pairs at 2.94 Å and none at 4.16 Å", "energy_meV_per_magnetic_atom": 61}, {"order": "spins opposed in half of the Mn–Mn pairs at 2.94 Å and all at 4.16 Å", "energy_meV_per_magnetic_atom": 286}]}, "structure": {"cell": {"a": 8.319}, "sites": [["Cs", "2a", 0, 0, 0], ["Mg", "8c", 0.25, 0.25, 0.25], ["Mn", "12d", 0.25, 0, 0.5], ["O", "6b", 0, 0.5, 0.5], ["O", "24h", 0, 0.2707, 0.2707]], "relaxed_in": "r²SCAN+U (U = 1.7 eV on Mn)", "starting_structure": "a calculated one from the Materials Cloud three-dimensional crystals database, as copied in the data set Massive Atomic Diversity"}, "ground_state": {"method": "r²SCAN+U", "program": "dft", "energy_above_hull_meV_per_atom": 0}, "notes_on_the_results": {"notes": ["By their coarse meshes of k-points, the list's energies can be several meV off.", "The pairs that O bridges at over 140° are Mn–O–Mn at 4.16 Å (180°).", "This is the lowest state found from eight collinear starts. The list's distances and energies, per Mn, are from rougher runs with fewer k-points, on the structure relaxed from parallel spins. With the two compared states relaxed and with the full k-points, the best other state lies 18.4 meV per Mn higher. The list leaves out further states, from +102 up.", "The electrons with a U may settle in several states, and this is the lowest that a search found in this cell.", "It is a half-metal, with its gap in the minority spin.", "The crystal comes out as a metal with its U, which suits insulators: a U favours moments, and an order of charges or orbitals that would open a gap can be missed."]}}